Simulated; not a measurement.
{"formula": "Hf2ZrAu6", "space_group": "C2/m", "property": "Bader charges", "method": {"name": "r²SCAN, with Bader's analysis of the density", "program": "our DFT code", "known_error": "In our tests on over 100 crystals, our DFT code's and VASP's mean charges of an element differed by 0.01 e in the median, and by about 0.3 e at most, in perchlorates, where our DFT code's match a calculation with all the electrons."}, "notes": ["Sites are numbered by element in the order of the structure's list, and are given only where an element's atoms differ by 0.05 e or more.", "A Bader charge is not an oxidation state: in a salt it's usually smaller, and in an alloy it also counts how the atoms share the space.", "Our own script averages the atoms' charges, and gives any maximum of the density on a bond between two like atoms of a non-metal or metalloid to those atoms.", "Electrons between the atoms, as in an electride, count as an atom's unless the density has a maximum there.", "The values leave out spin–orbit coupling."], "structure": {"cell": {"a": 4.982, "b": 15.663, "c": 4.982, "beta": 119.81}, "sites": [["Hf", "4g", 0, 0.166, 0], ["Zr", "2c", 0, 0, 0.5], ["Au", "4i", 0.3323, 0, 0.1668], ["Au", "8j", 0.168, 0.3338, 0.3341]], "relaxed_in": "r²SCAN", "starting_structure": "a calculated one from the Alexandria database"}, "values": {"mean_charges_e": {"Hf": 1.87, "Zr": 1.83, "Au": -0.93}, "charges_of_unlike_sites_e": {"Au1": -0.88, "Au2": -0.95}, "mean_basin_volumes_Å3": {"Hf": 13.3, "Zr": 13.1, "Au": 21.5}}, "ground_state": {"method": "r²SCAN", "program": "our DFT code", "energy_above_hull_meV_per_atom": 54, "magnetic_order": "none"}, "run_times": {"this_property": ["Our DFT code, r²SCAN single point with Bader charges (9 atoms, 600 k-points): 22 s on 16 vCPUs (AMD EPYC)."]}}